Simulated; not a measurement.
{"formula": "BeSe", "space_group": "F-43m", "property": "Seebeck coefficient against doping and temperature", "of": {"carriers": "electrons"}, "method": {"name": "Boltzmann equation at a constant relaxation time, on HSE06's bands with spin–orbit coupling, as our own script fitted them to its levels and r²SCAN's", "program": "The DFT code and BoltzTraP2 26.3.1", "known_error": "In our only tests with gaps over 1 eV in r²SCAN, on three oxides and TiCoSb, whose gaps reach 2.2 eV, it fell short of all 14 measured coefficients, typically by a third."}, "notes": ["BoltzTraP2 interpolated the bands from 141 k-points that symmetry leaves distinct, and misses further points near the edges by about 1 meV.", "Each mass is that of one parabolic band with as many electrons and the same conductivity or Seebeck coefficient.", "While one sign of carrier conducts, the coefficient depends on how the relaxation time changes with energy, and not on its length. The second set of values has scattering in proportion to the density of states, which in doped crystals missed measurements by more, nearly always falling short, and sometimes had the wrong sign.", "The highest power factor is sought among the dopings of 10¹⁷ to 10²¹ per cm³ that give the coefficient the carriers' own sign, and leave the Fermi level within 0.5 eV of the gap.", "Doping only moves the Fermi level in the static crystal's bands, which is crude at 10²¹ per cm³. Phonon drag and polarons are left out, and whether the crystal can be so doped or so heated isn't calculated.", "The remaining notes are on the crystal's structure and ground state.", "The gap in r²SCAN is typically 20 to 30% too narrow, by our tests."], "values": {"net_doping_per_cm3": [1e+18, 1e+19, 1e+20, 1e+21], "seebeck_coefficient_microvolt_per_K": {"300 K": [-464, -270, -103, -26], "600 K": [-555, -358, -173, -51], "900 K": [-609, -411, -220, -75]}, "seebeck_coefficient_with_scattering_by_density_of_states_microvolt_per_K": {"300 K": [-415, -224, -72, -12], "600 K": [-506, -310, -131, -26], "900 K": [-558, -360, -173, -40]}, "conductivity_over_relaxation_time_1e18_per_ohm_m_s": {"300 K": [0.082, 0.81, 7.9, 69], "600 K": [0.079, 0.79, 7.8, 68], "900 K": [0.077, 0.77, 7.5, 67]}, "fermi_level_above_the_conduction_band_bottom_eV": {"300 K": [-0.08, -0.01, 0.09, 0.42], "600 K": [-0.2, -0.08, 0.07, 0.41], "900 K": [-0.36, -0.17, 0.03, 0.4]}, "conductivity_mass_in_electron_masses": {"300 K": [0.35, 0.35, 0.35, 0.41], "600 K": [0.36, 0.36, 0.36, 0.41], "900 K": [0.37, 0.37, 0.37, 0.42]}, "seebeck_mass_in_electron_masses": {"300 K": [0.8, 0.8, 0.8, 0.86], "600 K": [0.81, 0.81, 0.81, 0.86], "900 K": [0.81, 0.82, 0.82, 0.87]}, "highest_power_factor_over_relaxation_time_1e10_W_per_m_K2_s": {"300 K": 8.7, "600 K": 24, "900 K": 43}, "doping_at_that_power_factor_per_cm3": {"300 K": 6e+19, "600 K": 2e+20, "900 K": 3e+20}, "seebeck_coefficient_at_that_power_factor_microvolt_per_K": {"300 K": -131, "600 K": -135, "900 K": -135}, "gap_of_these_bands_eV": 3.34}, "structure": {"cell": {"a": 5.163}, "sites": [["Be", "4a", 0, 0, 0], ["Se", "4c", 0.25, 0.25, 0.25]], "relaxed_in": "r²SCAN", "starting_structure": "a calculated one from the Materials Project"}, "ground_state": {"method": "r²SCAN", "program": "dft", "energy_above_hull_meV_per_atom": 0, "magnetic_order": "none"}, "notes_on_the_results": {"notes": ["The bands are r²SCAN's, corrected by a fit to HSE06's own levels at 58 k-points. Near the edges the fit misses a point that is left out of it by about 1 meV, on average.", "The bands have a gap of 3.34 eV, against a gap of 2.98 eV in r²SCAN with spin–orbit coupling.", "Within 0.3 eV of their bottom, the conduction bands have minima at X (3 valleys). Valleys with a barrier of under 15 meV between them count as one."]}, "run_times": {"this_property": ["r²SCAN+SOC single point with band energies, 4 runs (2 atoms, 7×7×7 k-mesh): from 5 s (bands at 10 k-points) to 9 s (bands at 79 k-points) on 4 vCPUs, summing to 27 s.", "Gaussian-process model of a hybrid's correction to the bands, 3 runs: 1 s each on 4 vCPUs (Intel Xeon), summing to 3 s.", "HSE06+SOC single point with band energies, 2 runs (2 atoms, 5×5×5 k-mesh, light settings): 32 s (bands at 20 k-points) and 55 s (bands at 28 k-points) on 16 vCPUs.", "BoltzTraP2, band interpolation and Boltzmann transport (2 atoms, 8 bands, 141 irreducible k-points): 14 s on 4 vCPUs (Intel Xeon).", "BoltzTraP2, band interpolation and search for valleys (2 atoms, 8 bands, 141 irreducible k-points): 7 s on 4 vCPUs (Intel Xeon).", "Together these used 27 vCPU-minutes."]}}